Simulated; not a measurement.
{"formula": "Mn4Cr3Se8", "space_group": "R-3m", "property": "band gap", "method": {"name": "HSE06, without phonons or spin–orbit coupling", "program": "dft", "known_error": "In our tests HSE06 left no gap in two magnets that are measured to have one of about 1 eV or more."}, "notes": ["The calculation keeps the crystal's symmetry, so it could miss a gap that needs orbitals or charges to order, or atoms to pair.", "The remaining notes are on the crystal's structure and ground state.", "Without a U, r²SCAN can turn an insulating sulfide or selenide with moments into a metal, as r²SCAN did GaV₄S₈ in our tests, though most such metals had no gap in HSE06 either.", "r²SCAN can give a metal moments that are too large, or that the real one lacks, and can choose the wrong order.", "r²SCAN puts the magnetic metals Cr, Fe and Co too low in energy beside many of their compounds, so this crystal's energy above the hull may be too high."], "caution": "The crystal's structure or ground state is in some doubt; see the notes after the results.", "values": {"band_gap_eV": 0.0}, "structure": {"cell": {"a": 7.516, "c": 19.537}, "sites": [["Mn", "3a", 0, 0, 0], ["Mn", "3b", 0, 0, 0.5], ["Mn", "6c", 0, 0, 0.3591], ["Cr", "9d", 0.5, 0, 0.5], ["Se", "6c", 0, 0, 0.2334], ["Se", "18h", 0.1611, 0.8389, 0.0881]], "relaxed_in": "r²SCAN", "starting_structure": "a calculated one from the Alexandria database"}, "ground_state": {"method": "r²SCAN", "program": "dft", "energy_above_hull_meV_per_atom": 76, "band_gap_eV": 0.0, "magnetic_order": "ferrimagnetic", "kind_of_order_is_decided_in_this_method": false}, "notes_on_the_results": {"notes": ["It isn't counted as a half-metal in HSE06: the minority spin has a gap of 0.98 eV, but the Fermi level lies at or beyond its upper edge.", "The remaining notes are on the crystal's structure and ground state.", "The magnetic order is undecided, since the lowest states are too close to rank with confidence.", "The Mn ions lie on a symmetry axis and, by a rough count from the net moment, may have their d level partly filled, and no run started from a Jahn–Teller distortion that alternates from ion to ion. So r²SCAN could have missed a gap that needs such a distortion, or an order of the orbitals or charges."]}, "run_times": {"this_property": ["HSE06 single point with band energies (15 atoms, 4×4×4 k-mesh, bands at 5 k-points, spin-polarised): 5.4 min on 16 vCPUs (Intel Xeon).", "HSE06 single point with band energies (15 atoms, 4×4×4 k-mesh, bands at 5 k-points, spin-polarised): 69 s on 32 vCPUs (AMD EPYC).", "PBEsol+U single point, 6 runs (15 atoms, 2×2×2 k-mesh, spin-polarised): 11 to 31 s each on 4 vCPUs (Intel Xeon), summing to 1.8 min.", "PBEsol+U search for the lowest filling of the orbitals (15 atoms, 2×2×2 k-mesh, spin-polarised, light settings): 3.4 min on 4 vCPUs (Intel Xeon).", "Together these used 2.4 vCPU-hours."]}}